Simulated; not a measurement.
{"fragment": "BCl2", "formula": "BCl2", "face": "Co(0001)", "about": "Part of a network of reactions for the thermal atomic layer deposition of Co on itself. The slab was cut from the crystal at rev-vdW-DF2's lattice (a = 2.478, c = 4.003 Å), and is 6.0 Å thick, with its lowest 50% of atoms held. It's a magnet in rev-vdW-DF2, with up to 1.7 μB on an atom, and the learned potentials that proposed its structures take no spin. In rev-vdW-DF2's tests of this slab with Cl, CO and an adatom, a finer k-mesh than the energies' moved an energy of adsorption by up to 0.02 eV (1.2%), a wider cell (where the site was the same) by 0.01 eV (0.7%), and more held layers by 0.02 eV (0.9%), where the percentages are of those energies' mean size. r²SCAN+rVV10 makes the clean slab a stronger magnet than rev-vdW-DF2 does (1.80 μB an atom against 1.67), and can stand apart on it: counted from CH₄ and H₂, it puts a C atom 0.67 eV higher, against at most 0.13 on the pure metals without spin.", "method": "Plane-wave PAW DFT. rev-vdW-DF2 made the structures and vibrations, from starts that learned potentials proposed, and r²SCAN+rVV10, optB88-vdW and RPBE are single points on those structures. optB88-vdW is close kin to rev-vdW-DF2, so their agreement shows little, and RPBE has no dispersion, so it binds large fragments too weakly. A star marks what is adsorbed. Each fragment is alone in its cell on a clean face, where a film that grows is crowded and rough. Energies are electronic, with no zero-point energy unless they say so. The slab is Co64, with its lowest 32 atoms held, in a cell of 0.85 nm² by 22.5 Å, with a dipole correction. Its k-mesh is 2×2 shifted for structures and 3×3 shifted for energies, which are extrapolated from a Gaussian smearing of 0.2 eV. Each energy had a search for lower electronic states. rev-vdW-DF2's also tested for a magnet, and the other methods have spin only where it found one. Free molecules and solids were relaxed in rev-vdW-DF2 too, in cells and meshes of their own, and each method has one cutoff for them and the slab. Atoms count as bonded within 1.22 times the sum of their covalent radii plus 0.1 Å, and hollows of different stacking aren't told apart. Wavenumbers are with the slab held still, so by the reduced mass the stretch of a bond to one of its atoms is too low, by up to about half where that atom is much the lighter.", "search": "The learned potential PET-MAD relaxed 112 starts, which were made by docking it at random sites. It then tried 64 changes to the lowest. Another learned potential relaxed 144 more starts. DFT relaxed 5 of the proposed structures.", "known_errors": ["Against 9 binding energies of H, O and small molecules on Ru, Rh and Ir, derived from measurements, the mean absolute error was 0.33 eV (29% of the mean size) in rev-vdW-DF2, 0.49 (43%) in r²SCAN+rVV10, 0.33 (29%) in optB88-vdW and 0.29 (25%) in RPBE. In rev-vdW-DF2, all of them were too strong. RPBE's error is mostly that of NH₃ and two alkanes, which it binds too weakly or not at all. In rev-vdW-DF2, 7 differences between them of over 0.2 eV (0.61 on average) were 25% off, and 100% had the right sign. So rev-vdW-DF2 missed our pass mark (0.2 eV and 25%, with differences under 50% off and 85% right in sign). Trends between faces are barely tested. No measured case had a halogen, a precursor or a large ligand, or was on Mo or a compound.", "A random 75 early fragments were searched again, about three times as hard and from another seed. In rev-vdW-DF2 that found a state over 0.1 eV lower (3% of a mean formation energy) in 6 of them, by at most 0.8 eV. The larger ones among them had had about 50 to 65 starts on PET-MAD, where later ones have 112."], "first_starts_that_became_something_else_on_PET-MAD": {"BCl* + Cl*": 47}, "formation_energy_eV": {"reaction": "2 HCl(g) + BH3(g) → BCl2* + 2.5 H2(g)", "rev-vdW-DF2": -2.75, "r²SCAN+rVV10": -2.78, "optB88-vdW": -2.68, "RPBE": -1.62, "range": "1.16 eV, 47% of their mean size (0.10 eV without RPBE)", "signs": "agree"}, "in_rev-vdW-DF2": {"bonded": "Cl to 1 Co (×2); B to 3 Co", "bonds_to_the_slab_Å": {"Cl1–Co(s)": [2.49], "B2–Co(s)": [1.97, 2.13, 2.14], "Cl3–Co(s)": [2.48]}, "own_bonds_Å": {"Cl1–B2": 1.86, "B2–Cl3": 1.86}, "bader_charge_e": -0.4, "bader_charges_e": {"Cl1": -0.61, "B2": 0.81, "Cl3": -0.61}, "work_function_eV": {"clean": 5.21, "with_it": 5.08}, "d_band_centre_of_the_bonded_atoms_when_clean_eV": -1.39, "moment_of_the_cell_μB": {"clean": 106.89, "with_it": 105.77}, "largest_move_of_a_slab_atom_Å": 0.08, "wavenumbers_cm-1": "35 63 71 134 156 265 315 615 623", "poses_and_their_eV_above_it_on_the_structures_mesh": [["Cl to 1 Co (×2); B to 3 Co", 0.0], ["Cl to 1 Co (×2); B to 3 Co", 0.06]], "structure_Å": "Cl1 0.00 0.00 2.49; B2 -0.38 -1.53 1.52; Cl3 -1.52 -2.65 2.48; Co(s) -0.55 0.03 0.07; Co(s) 0.73 -2.17 0.02; Co(s) -1.82 -2.16 0.07"}, "run_times": ["a search for a fragment's poses with the learned potential PET-MAD (67 atoms): 491 s on 16 vCPUs (Intel Xeon).", "relaxations with a learned potential, and not DFT (67 atoms): 16 s on one shared H100.", "rev-vdW-DF2 relaxation of a slab, 6 runs (64 to 67 atoms): 82 to 353 s each on 16 vCPUs (AMD EPYC, Intel Xeon).", "rev-vdW-DF2 single point on a slab, with a search for lower electronic states, 3 runs (64 to 67 atoms): 138 to 294 s each on 16 vCPUs (AMD EPYC, Intel Xeon).", "r²SCAN+rVV10 single point on a slab, with a search for lower electronic states, 2 runs (64 to 67 atoms): 241 to 250 s each on 16 vCPUs (AMD EPYC).", "optB88-vdW single point on a slab, with a search for lower electronic states, 2 runs (64 to 67 atoms): 277 to 418 s each on 16 vCPUs (Intel Xeon).", "RPBE single point on a slab, with a search for lower electronic states, 2 runs (64 to 67 atoms): 124 to 335 s each on 16 vCPUs (AMD EPYC, Intel Xeon).", "rev-vdW-DF2 force constants of an adsorbate by finite differences in the DFT code (67 atoms): 527 s on 16 vCPUs (AMD EPYC)."]}